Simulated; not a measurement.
{"formula": "C19H10ClNO4", "space_group": "Cc", "property": "orbital make-up of the electronic states", "method": {"name": "r²SCAN+rVV10, with Löwdin's projections of the states", "program": "our DFT code", "known_error": "In our tests on 61 crystals, our DFT code and VASP agreed within 0.05 eV on a centre and 1 point on a share nine times in ten, but another choice of orbitals often changes a share by 10 to 60% of itself, and typically moves a centre by 0.1 eV, or by 0.3 for an early metal's d and 0.7 for a metal's p."}, "notes": ["Our DFT code projects the states on free atoms' orbitals, made orthogonal by Löwdin's method, and our own script averages over energy, so counts and shares are approximate.", "A shell's centre is the mean energy of the middle 80% of its filled states, over all its element's atoms, and its marks are the means around their 10% and 90% points. Its count includes its share of the bonds, so a formally empty shell has one too.", "Energies are from the valence-band top, and states are counted down to −12 eV. A shell may have gaps between its marks, so its centre is a mean and needn't be a level. Weight in a distant band can pull a mark far out, and the centre too.", "The shares of the highest filled and the lowest empty state are means over any states that are degenerate with them. Those within 0.3 eV can differ, since a flatter band nearby can outweigh that state.", "The rest of the states lies in shells that aren't named, such as most elements' outer s, or in no orbital, as between the atoms."], "caution": "Some of these results are doubtful; see the notes after them.", "structure": {"cell": {"a": 10.869, "b": 10.127, "c": 13.522, "beta": 108.58}, "sites": [["C", "4a", 0, 0.0147, 0], ["C", "4a", 0.0025, 0.3208, 0.6539], ["C", "4a", 0.0449, 0.0444, 0.1099], ["C", "4a", 0.0781, 0.328, 0.2982], ["C", "4a", 0.0926, 0.2952, 0.514], ["C", "4a", 0.104, 0.2812, 0.6189], ["C", "4a", 0.1013, 0.3528, 0.0344], ["C", "4a", 0.143, 0.3795, 0.1418], ["C", "4a", 0.1796, 0.3819, 0.9745], ["C", "4a", 0.1844, 0.2679, 0.367], ["C", "4a", 0.2014, 0.253, 0.4774], ["C", "4a", 0.2637, 0.4371, 0.1887], ["C", "4a", 0.3004, 0.4383, 0.0217], ["C", "4a", 0.3442, 0.4662, 0.1289], ["C", "4a", 0.3769, 0.1126, 0.9802], ["C", "4a", 0.3904, 0.1245, 0.0854], ["C", "4a", 0.4644, 0.1374, 0.8337], ["C", "4a", 0.4709, 0.4783, 0.6717], ["C", "4a", 0.4777, 0.1533, 0.9444], ["H", "4a", 0.0077, 0.0409, 0.2551], ["H", "4a", 0.0105, 0.3079, 0.7353], ["H", "4a", 0.0062, 0.3097, -0.0008], ["H", "4a", 0.1419, 0.0838, 0.1408], ["H", "4a", 0.1494, 0.3597, 0.8918], ["H", "4a", 0.1919, 0.238, 0.6714], ["H", "4a", 0.2964, 0.4624, 0.2709], ["H", "4a", 0.2892, 0.0715, 0.9261], ["H", "4a", 0.3134, 0.0905, 0.1136], ["H", "4a", 0.4595, 0.1353, 0.6548], ["O", "4a", 0.0597, 0.0287, 0.9386], ["O", "4a", 0.3016, 0.2062, 0.5383], ["O", "4a", 0.3653, 0.0964, 0.7692], ["O", "4a", 0.3755, 0.4637, 0.9602], ["N", "4a", 0.0555, 0.3539, 0.196], ["Cl", "4a", 0.3027, 0.1948, 0.326]], "relaxed_in": "r²SCAN+rVV10", "starting_structure": "a measured one from the Crystallography Open Database"}, "values": {"filled_shells": {"C 2p": {"electrons_per_atom": 2.6, "centre_eV": -5.52, "lower_mark_eV": -10.2, "upper_mark_eV": -1.4}, "H 1s": {"electrons_per_atom": 0.7, "centre_eV": -6.42, "lower_mark_eV": -10.5, "upper_mark_eV": -3.6}, "O 2p": {"electrons_per_atom": 4.5, "centre_eV": -4.2, "lower_mark_eV": -8.0, "upper_mark_eV": -1.3}, "N 2p": {"electrons_per_atom": 3.6, "centre_eV": -6.29, "lower_mark_eV": -10.6, "upper_mark_eV": -0.9}, "Cl 3p": {"electrons_per_atom": 5.0, "centre_eV": -3.78, "lower_mark_eV": -7.1, "upper_mark_eV": -1.8}}, "shares_within_0.3_eV_of_the_valence_band_top_percent": {"C 2p": 59, "N 2p": 20, "O 2p": 13, "Cl 3p": 6, "the rest": 2}, "shares_within_0.3_eV_of_the_conduction_band_bottom_percent": {"C 2p": 62, "O 2p": 29, "N 2p": 5, "Cl 3p": 1, "the rest": 2}, "shares_of_the_highest_filled_state_percent": {"C 2p": 62, "N 2p": 20, "O 2p": 9, "Cl 3p": 7, "the rest": 2}, "shares_of_the_lowest_empty_state_percent": {"C 2p": 62, "O 2p": 29, "N 2p": 6, "Cl 3p": 1, "the rest": 3}}, "ground_state": {"method": "r²SCAN+rVV10", "program": "our DFT code", "energy_above_hull_meV_per_atom": 286, "magnetic_order": "none"}, "notes_on_the_results": {"notes": ["What a shell has below the lowest energy that is counted, as in the 2s bands of N, O and F, is left out, so its count can be short. That limit may run through a band here, so the marks and centres of C 2p, H 1s and N 2p may depend on it.", "The remaining notes are on the crystal's structure and ground state.", "In our tests on crystals of molecules, so narrow a gap in r²SCAN+rVV10 was typically 25 to 40% narrower than HSE06's, which may itself be too narrow."]}, "run_times": {"this_property": ["Our DFT code, r²SCAN+rVV10 single point with density of states (70 atoms, 48 k-points, 320-point k-mesh for the density of states): 7.7 min on 16 vCPUs (Intel Xeon)."]}}